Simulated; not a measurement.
{"formula": "CsH2PO3", "space_group": "P2_1/c", "property": "spin–orbit splittings at the band edges", "method": {"name": "r²SCAN with spin–orbit coupling", "program": "dft", "known_error": "In our tests on 11 semiconductors with no atom heavier than tellurium, r²SCAN's split-off energies were typically 5% under the measured ones (in Carrier and Wei, arXiv:cond-mat/0403409), while its gaps are usually too narrow, and its spin splittings have had only one test against measurement (Sakano et al., arXiv:1205.3005)."}, "notes": ["The bands, and so the gap, were made self-consistent with spin–orbit coupling, with no atom moved.", "The crystal has an inversion, which with time reversal keeps every level twofold, so no band's spins are split.", "Coordinates of k are in the reciprocal axes of the conventional cell.", "The remaining notes are on the crystal's structure and ground state.", "The gap in r²SCAN is typically 20 to 30% too narrow, by our tests."], "values": {"r²SCAN_gap_without_the_coupling_eV": 6.89, "r²SCAN_gap_with_the_coupling_eV": 6.88, "valence_top_at": "near k = (0.33, 0.01, −0.42)", "conduction_bottom_at": "near k = (0.34, 0.05, −0.33)", "valence_spin_splitting_meV": 0, "valence_spin_splitting_coefficient_α_eV_Å": 0, "conduction_spin_splitting_meV": 0, "conduction_spin_splitting_coefficient_α_eV_Å": 0}, "structure": {"cell": {"a": 7.912, "b": 8.973, "c": 13.203, "beta": 104.82}, "sites": [["Cs", "4e", 0.0594, 0.0176, 0.2307], ["Cs", "4e", 0.401, 0.2468, 0.4878], ["H", "4e", 0.1918, 0.5938, 0.0219], ["H", "4e", 0.2305, 0.148, 0.6839], ["H", "4e", 0.2659, 0.6033, 0.5562], ["H", "4e", 0.3703, 0.6272, 0.2473], ["P", "4e", 0.0718, 0.7131, 0.0067], ["P", "4e", 0.4659, 0.0065, 0.7515], ["O", "4e", 0.0048, 0.7297, 0.1023], ["O", "4e", 0.0587, 0.1905, 0.5973], ["O", "4e", 0.1874, 0.6469, 0.491], ["O", "4e", 0.323, 0.1325, 0.7506], ["O", "4e", 0.4078, 0.5143, 0.6416], ["O", "4e", 0.4623, 0.5148, 0.8428]], "relaxed_in": "r²SCAN", "starting_structure": "a measured one from the Crystallography Open Database"}, "ground_state": {"method": "r²SCAN", "program": "dft", "energy_above_hull_meV_per_atom": 8, "magnetic_order": "none"}, "notes_on_the_results": {"notes": ["Without the coupling, neither edge is a threefold level that lies clear of the other bands, so no split-off energy is given."]}, "run_times": {"this_property": ["r²SCAN+SOC single point with band energies (56 atoms, 12 k-points, with a search for the band edges over many further k-points): 45 s on 16 vCPUs (AMD EPYC)."]}}